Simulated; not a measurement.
{"formula": "Ni2SiP", "space_group": "Pmmn", "property": "orbital make-up of the electronic states", "method": {"name": "r²SCAN, with Löwdin's projections of the states", "program": "our DFT code", "known_error": "In our tests on 61 crystals, our DFT code and VASP agreed within 0.05 eV on a centre and 1 point on a share nine times in ten, but another choice of orbitals often changes a share by 10 to 60% of itself, and typically moves a centre by 0.1 eV, or by 0.3 for an early metal's d and 0.7 for a metal's p."}, "notes": ["Our DFT code projects the states on free atoms' orbitals, made orthogonal by Löwdin's method, and our own script averages over energy, so counts and shares are approximate.", "A shell's centre is the mean energy of the middle 80% of its filled states, over all its element's atoms, and its marks are the means around their 10% and 90% points. Its count includes its share of the bonds, so a formally empty shell has one too.", "Energies are from the Fermi level, and states are counted down to −12 eV, or −17 for Si 3p and P 3p. A shell may have gaps between its marks, so its centre is a mean and needn't be a level. Weight in a distant band can pull a mark far out, and the centre too.", "Densities of states are of both spins, and are converged to about 5%, except beside narrow peaks and in dips. Those at the Fermi level are averaged over about 0.1 eV, so beside a steep edge they take in its tail.", "The rest of the states lies in shells that aren't named, such as most elements' outer s, or in no orbital, as between the atoms. Most metals' empty p shells aren't projected on, so their neighbours' counts and shares take in part of that weight."], "caution": "The crystal's structure or ground state is in some doubt; see the notes after the results.", "structure": {"origin_choice": 2, "cell": {"a": 3.465, "b": 4.799, "c": 5.951}, "sites": [["Ni", "4e", 0.25, 0.5007, 0.2373], ["Si", "2a", 0.25, 0.25, 0.5785], ["P", "2b", 0.25, 0.75, 0.9077]], "relaxed_in": "r²SCAN", "starting_structure": "a guess, made by putting other elements into another crystal's structure, and relaxing or resizing it with learned potentials"}, "values": {"filled_shells": {"Ni 3d": {"electrons_per_atom": 8.8, "centre_eV": -2.88, "lower_mark_eV": -5.0, "upper_mark_eV": -1.3}, "Si 3p": {"electrons_per_atom": 2.8, "centre_eV": -4.2, "lower_mark_eV": -8.5, "upper_mark_eV": -1.1}, "P 3p": {"electrons_per_atom": 3.7, "centre_eV": -4.81, "lower_mark_eV": -7.7, "upper_mark_eV": -1.2}}, "states_at_the_fermi_level_per_eV_per_atom": 0.56, "mean_states_per_eV_per_atom_in_ranges_from_the_fermi_level": {"−1.5 to 0 eV": 0.51, "−0.3 to 0 eV": 0.48, "0 to 0.3 eV": 0.43, "0 to 1.5 eV": 0.36}, "shares_at_the_fermi_level_percent": {"Ni 3d": 57, "P 3p": 18, "Si 3p": 15, "the rest": 9}, "states_at_the_fermi_level_per_eV_per_atom_of_its_element": {"Ni 3d": 0.64, "Si 3p": 0.34, "P 3p": 0.41}}, "ground_state": {"method": "r²SCAN", "program": "our DFT code", "energy_above_hull_meV_per_atom": 59, "magnetic_order": "none"}, "notes_on_the_results": {"notes": ["Within 1.5 eV of the Fermi level the density of states, per eV and atom and averaged over about 0.1 eV, is highest (0.66) at the lower end of that range. Within 1.5 eV of the Fermi level it is lowest (0.27) at +0.50 eV.", "The remaining notes are on the crystal's structure and ground state.", "Another structure of this formula, one from the Materials Project in space group Pbca, lies 36 meV per atom below the crystal."]}, "run_times": {"this_property": ["Our DFT code, r²SCAN single point with density of states (8 atoms, 480 k-points, 2,926-point k-mesh for the density of states): 27 s on 16 vCPUs (Intel Xeon)."]}}